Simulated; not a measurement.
{"formula": "NiFe2O4", "space_group": "Imma", "property": "the paramagnet's gap, local moments and mass enhancement, from its d electrons' repulsion", "method": {"name": "DFT+DMFT, starting from the crystal as relaxed in r²SCAN+U (U = 2.4 eV on Ni and 2.5 eV on Fe)", "program": "w2dynamics 1.1.5; Quantum ESPRESSO 7.5; TRIQS 4.0.2", "settings": {"double_counting": "following", "kelvin": 600, "anion_u": true}, "run_in": "PBEsol+DMFT at 600 K", "by_quantity": ["band gap: PBEsol+DMFT at 600 K, paramagnetic"], "in_general": "Dynamical mean-field theory solves open d shells' density–density repulsion by quantum Monte Carlo, without magnetic order, spin–orbit coupling or correlations between atoms. It starts from DFT, with a fixed U lowering anions' p levels. U is from linear response (±0.5 eV), and J 70% of the atom's. Gaps are mostly within 1 eV of measurement (Fe₂O₃'s is nearly doubled), γ within about threefold. Some Mott insulators stay metallic. Its bands are r²SCAN's, or PBEsol's if that loop fails, lets a d count run away or loses a high spin. In our tests its gaps on r²SCAN's and PBEsol's bands differed by up to about 0.8 eV, either way. On r²SCAN's its γ was lower in 9 of 10 metals, typically by 15%, and so further below measurement in 8. On r²SCAN's bands over a third of the high-spin oxides of Mn, Fe and Co didn't settle, and so got no values. On PBEsol's, the fluoride MnF₂'s gap is 2 to 4 eV too narrow. Quantum ESPRESSO gives the bands and U. TRIQS gives the orbitals and lattice sums, and w2dynamics the Monte Carlo, which TRIQS repeats. Our own scripts run the loop, fit the self-energy, and derive gaps, masses and γ.", "caveats": ["A broad band may give none, though it holds many states. The gap is found from a self-energy that is continued from imaginary frequencies, so gaps that differ by under about 0.4 eV may differ only by noise.", "Hund's coupling, the double counting and the use of a U on anions were chosen here to suit measured gaps, masses and heat capacities, perhaps including this crystal's.", "The real crystal is a cubic inverse spinel, with Ni and Fe mixed on the octahedral sites. This is an ordered model of it, in Imma, whose a and b axes lie at 45° to the cube's."]}, "values": {"paramagnet's_state_by_DMFT_(insulator_semimetal_bad_metal_damped_metal_or_Fermi_liquid)": "insulator", "paramagnet's_gap_by_DMFT_in_eV": 4.4, "magnetic_ions'_share_of_the_states_at_the_poorer_edge_of_the_gap_by_DMFT_taken_as_0_if_there_is_no_gap_or_a_wide_band_sets_it_in_%": 35, "mass_enhancement_by_DMFT": null, "electronic_heat_capacity_coefficient_γ_by_DMFT_per_formula_unit_in_mJ/(mol_K²)": null, "paramagnet's_largest_lasting_local_moment_along_one_axis_by_DMFT_in_μB": 4.7, "largest_instantaneous_local_moment_along_one_axis_by_DMFT_in_μB": 4.76}, "structure": {"cell": {"a": 5.931, "b": 5.904, "c": 8.333}, "sites": [["Ni", "4a", 0, 0, 0], ["Fe", "4c", 0.25, 0.25, 0.25], ["Fe", "4e", 0, 0.25, 0.6211], ["O", "8h", 0, 0.0145, 0.2481], ["O", "8i", 0.2411, 0.25, 0.0095]], "relaxed_in": "r²SCAN+U (U = 2.4 eV on Ni and 2.5 eV on Fe)", "starting_structure": "a calculated one from the Materials Project"}, "notes_on_the_results": {"notes": ["DFT+DMFT of the paramagnet at 600 K, by w2dynamics and TRIQS on Quantum ESPRESSO's PBEsol bands without spin. The p levels are lowered by a fixed U, from linear response in other compounds: 8 eV on O. The d shells have U from linear response and J at 70% of the free atom's: 8.7 and 0.93 eV for Ni; 7.2 and 0.82 eV for Fe1; 7.3 and 0.82 eV for Fe2. r²SCAN's bands were tried first, but the loop didn't settle in two runs.", "The paramagnet is an insulator, with a gap of 4.4 eV, where the bands have none. In their nearest 0.5 eV, the main bodies of states are 10% Ni d, 24% Fe1 d and 11% Fe2 d on the filled side and 21% Ni d, 28% Fe1 d and 46% Fe2 d on the empty one.", "Ni's d shell holds 8.14 electrons with its share of the bonds (8.31 in the bands), and that number fluctuates by ±0.37. Electrons in each orbital, lowest level first (x lies along a, and z at right angles to a and b): t₂g 2.00; t₂g 2.00; t₂g (dxz) 2.00; eg (dxy) 1.07; eg (dz²) 1.07.", "Ni's moment is 1.89 μB at any instant, as a root mean square along one axis, and 1.85 μB of that lasts rather than being screened. Its d states peak at about −3.7 and +2.4 eV from the middle of the gap.", "Fe1's d shell holds 5.25 electrons with its share of the bonds (6.22 in the bands), and that number fluctuates by ±0.47. Electrons in each orbital, lowest level first (x lies along a, and z at right angles to a and b): t₂g 1.03; t₂g (dyz) 1.03; t₂g 1.02; eg (dxy) 1.09; eg (dz²) 1.09.", "Fe1's moment is 4.76 μB at any instant, as a root mean square along one axis, and 4.73 μB of that lasts rather than being screened. Its d states peak at about −4.6, −2.4, +2.6 and +3.2 eV from the middle of the gap.", "Fe2's d shell holds 5.27 electrons with its share of the bonds (6.19 in the bands), and that number fluctuates by ±0.49. Electrons in each orbital, lowest level first (x lies along a, and z at right angles to a and b): e (dxy) 1.03; e (dz²) 1.03; t₂ (dyz) 1.07; t₂ (dx²−y²) 1.07; t₂ (dxz) 1.07.", "Fe2's moment is 4.74 μB at any instant, as a root mean square along one axis, and 4.71 μB of that lasts rather than being screened. Its d states peak at about −3.2 and +2.5 eV from the middle of the gap. Peaks that lie over 1 eV away are rough, and may merge. A broad band may give none, though it holds many states. The gap is found from a self-energy that is continued from imaginary frequencies, so gaps that differ by under about 0.4 eV may differ only by noise."]}, "run_times": {"this_calculation": ["Quantum ESPRESSO, DFPT@PBEsol linear-response Hubbard U with its ground state (14 atoms, 3 perturbed atoms, coarse k- and q-meshes): 1.9 h on 16 vCPUs (AMD EPYC)."]}}